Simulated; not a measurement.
{"series": "The resistivity of foreign atoms between the sites of Al5Mo", "what_changes": "the foreign element", "about": "These values are gathered from the members' own records, and the series may have further members that aren't given here. A pair of members is compared in the methods that have both. The methods disagree on it if two put it in opposite orders, each by more than any stated margin, and it's otherwise too close to tell if one is within that margin. Signs are counted likewise. A percentage is null where the mean size is within the margin. Agreement between methods doesn't show that they're right.", "quantities": [{"quantity": "the added resistivity in the dilute limit, in µΩ·cm per at.%, as a mean over directions", "methods_and_checks": ["The cold residual resistivity of a lone relaxed defect, by plane-wave PAW DFT, with no spin–orbit coupling. This method passed its lab check on elemental metals. The main method differed from the measured residual resistivities of 67 solutes and vacancies, in 12 elemental metals, by 30% on average, where our limit for passing is 35%. The 6 vacancies were off by a factor of 1.6 on average (5 too high), and the 12 solutes in cobalt by a factor of 1.6 on average (11 too low). The worst was a magnetic solute, too low by a factor of 4.9 in r²SCAN, but within a quarter in three other functionals. The main method differed from 6 less certain values, among them Ru's only two, by a factor of 2.3 on average. We found no measurement for Rh, Ir or a compound."], "members": [{"member": "C", "r²SCAN": 23.1, "PBEsol": 23.9, "RPBE": 24.0, "LAK": 21.9}, {"member": "N", "r²SCAN": 21.0, "PBEsol": 21.3, "RPBE": 21.7, "LAK": 20.6}, {"member": "O", "r²SCAN": 21.8, "PBEsol": 22.3, "RPBE": 22.6, "LAK": 21.4}, {"member": "Cl", "note": "The small cell's value is 19% higher, so the large one's may not have converged.", "r²SCAN": 30.1, "PBEsol": 31.8, "RPBE": 31.8, "LAK": 28.6}], "agreement": {"margin": 0.1, "all methods": {"on_each_member's_sign": {"agree": 4, "disagree": 0}, "on_each_pair's_order": {"agree": 6, "disagree": 0}}, "PBEsol against r²SCAN": {"on_each_member's_sign": {"agree": 4, "disagree": 0}, "on_each_pair's_order": {"agree": 6, "disagree": 0}, "mean_difference": 0.825, "mean_absolute_difference_as_percent_of_the_mean_size": 3.4, "mean_absolute_difference_in_changes_between_members_as_percent_of_their_mean_size": 15.7}, "RPBE against r²SCAN": {"on_each_member's_sign": {"agree": 4, "disagree": 0}, "on_each_pair's_order": {"agree": 6, "disagree": 0}, "mean_difference": 1.02, "mean_absolute_difference_as_percent_of_the_mean_size": 4.3, "mean_absolute_difference_in_changes_between_members_as_percent_of_their_mean_size": 10.8}, "LAK against r²SCAN": {"on_each_member's_sign": {"agree": 4, "disagree": 0}, "on_each_pair's_order": {"agree": 6, "disagree": 0}, "mean_difference": -0.875, "mean_absolute_difference_as_percent_of_the_mean_size": 3.6, "mean_absolute_difference_in_changes_between_members_as_percent_of_their_mean_size": 14.3}}}]}